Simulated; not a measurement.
{"formula": "NaMnF4", "space_group": "P2_1/c", "property": "orbital make-up of the electronic states", "method": {"name": "r²SCAN+U (U = 1.7 eV on Mn), with Löwdin's projections of the states", "program": "our DFT code", "known_error": "In our tests on eleven compounds of Cr to Ni, VASP's U, which acts on other orbitals than our DFT code's, gave the d states 1 to 9 points more of the valence edge, in one made the lowest empty state another band's, and moved the d states' centre up by up to 0.4 eV and the anion's p down by up to 0.6 in the five where those were compared, while another choice of orbitals often changes a share by 10 to 60% of itself."}, "notes": ["Our DFT code projects the states on free atoms' orbitals, made orthogonal by Löwdin's method, and our own script averages over energy, so counts and shares are approximate.", "A shell's centre is the mean energy of the middle 80% of its filled states, over all its element's atoms, and its marks are the means around their 10% and 90% points. Its count includes its share of the bonds, so a formally empty shell has one too.", "What a shell has below the lowest energy that is counted, as in the 2s bands of N, O and F, is left out, so its count can be short.", "Energies are from the valence-band top, and states are counted down to −12 eV. A shell may have gaps between its marks, so its centre is a mean and needn't be a level. Weight in a distant band can pull a mark far out, and the centre too.", "The U lowers the filled states of the shell that it acts on and raises the empty ones, so these figures depend on its size.", "The shares of the highest filled and the lowest empty state are means over any states that are degenerate with them. Those within 0.3 eV can differ, since a flatter band nearby can outweigh that state.", "The rest of the states lies in shells that aren't named, such as most elements' outer s, or in no orbital, as between the atoms. Most metals' empty p shells aren't projected on, so their neighbours' counts and shares take in part of that weight.", "The remaining notes are on the crystal's structure and ground state.", "In our tests on five chlorides and bromides, the gap in r²SCAN with a U was up to 1.5 eV too narrow. We have tested no fluoride, whose gap may be several eV too narrow.", "r²SCAN+U can choose the wrong magnetic order, or give one to a crystal that really has none."], "caution": "The crystal's structure or ground state is in some doubt; see the notes after the results.", "values": {"filled_shells": {"Mn 3d": {"electrons_per_atom": 4.7, "centre_eV": -3.59, "lower_mark_eV": -5.8, "upper_mark_eV": -1.1}, "F 2p": {"electrons_per_atom": 5.7, "centre_eV": -3.62, "lower_mark_eV": -5.4, "upper_mark_eV": -2.2}}, "shares_within_0.3_eV_of_the_valence_band_top_percent": {"Mn 3d": 54, "F 2p": 42, "the rest": 4}, "shares_within_0.3_eV_of_the_conduction_band_bottom_percent": {"Mn 3d": 63, "F 2p": 33, "the rest": 4}, "shares_of_the_highest_filled_state_percent": {"Mn 3d": 54, "F 2p": 42, "the rest": 4}, "shares_of_the_lowest_empty_state_percent": {"Mn 3d": 63, "F 2p": 32, "the rest": 5}, "other_spins_edge_below_the_valence_band_top_eV": 2.16, "other_spins_edge_above_the_conduction_band_bottom_eV": 1.75, "top_and_bottom_have_opposite_spins": false}, "structure": {"cell": {"a": 5.739, "b": 4.896, "c": 5.793, "beta": 108.79}, "sites": [["Na", "2a", 0, 0, 0], ["Mn", "2d", 0.5, 0, 0.5], ["F", "4e", 0.1943, 0.1551, 0.3854], ["F", "4e", 0.3762, 0.7331, 0.6629]], "relaxed_in": "r²SCAN+U (U = 1.7 eV on Mn)", "starting_structure": "a measured one from the Crystallography Open Database"}, "ground_state": {"method": "r²SCAN+U", "program": "our DFT code", "energy_above_hull_meV_per_atom": 0, "magnetic_order": "ferromagnetic", "kind_of_order_is_decided_in_this_method": false}, "notes_on_the_results": {"notes": ["The remaining notes are on the crystal's structure and ground state.", "The magnetic order is undecided, since the lowest states are too close to rank with confidence.", "The gap depends on the order: in r²SCAN+U and on the same k-points, another state, with opposed spins and no net moment, has a gap that is 0.06 eV wider.", "The electrons with a U may settle in several states, and this is the lowest that a search found in this cell."]}, "run_times": {"this_property": ["Our DFT code, r²SCAN+U single point with density of states (12 atoms, 5×5×5 k-mesh, 1,200-point k-mesh for the density of states, spin-polarised): 42 s on 16 vCPUs (AMD EPYC)."]}}